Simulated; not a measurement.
{"formula": "Hf2TiGa", "space_group": "P4/mmm", "property": "relaxed structure and formation energy", "method": {"name": "r²SCAN", "program": "dft", "known_error": "On alloys and other crystals with few anions or none in our tests, it missed measured formation enthalpies by 0.05 eV per atom and volumes by 1.5% on average. Its competing phases and elements may have used any of our builds. Put on one zero, their energies agreed within 0.13 meV per atom in nine of ten, but about one magnetic run in fifty ended in another state."}, "notes": ["A learned potential took the relaxation's first steps, and DFT finished it. No distortion of lower symmetry was looked for, except any that an order of spins or orbitals brings, so the crystal may be unstable against one.", "The values with spin–orbit coupling rest on a further run, with no atom moved and the spins started along c. All the others leave it out.", "The hull is built from a list of measured and predicted phases of these elements, in the same method. Most of those were relaxed by a learned potential and then loosely by DFT, which in a few left the potential's cell as it was.", "In our tests the cohesive energies of 22 transition metals missed by 0.4 eV per atom on average, and a compound carries its elements' errors in proportion.", "The states at the Fermi level are averaged over about 0.1 eV.", "The formation energy is relative to hcp Hf, ω-Ti (lower in r²SCAN than its usual form) and α-Ga.", "Our list of phases has no other structure of this formula, so none was compared."], "caution": "Some of these results are doubtful; see the notes after them.", "values": {"formation_energy_eV_per_atom": -0.269, "energy_above_hull_meV_per_atom": 106, "cohesive_energy_eV_per_atom": 5.33, "band_gap_eV": 0.0, "states_at_fermi_level_per_eV_per_atom": 0.74, "unenhanced_sommerfeld_coefficient_mJ_per_K2_per_mol_of_atoms": 1.75, "density_g_per_cm3": 10.6, "volume_Å3_per_atom": 18.58, "magnetic_order": "antiferromagnetic", "kind_of_order_is_decided_in_this_method": true, "net_moment_μB_per_formula_unit": 0.0, "formation_energy_with_spin_orbit_eV_per_atom": -0.268, "band_gap_with_spin_orbit_eV": 0.0, "states_at_fermi_level_with_spin_orbit_per_eV_per_atom": 0.78, "dimensions_of_bonding": 3, "is_polar": false, "nearest_neighbours_Å": {"Hf–Ga": 2.96, "Hf–Ti": 2.96}, "neighbours": {"Hf": "4 Ti at 2.96 Å, 4 Ga at 2.96 Å and 4 Hf at 3.00 Å [cuboctahedron]", "Ti": "8 Hf at 2.96 Å and 4 Ga at 3.00 Å [cuboctahedron]", "Ga": "8 Hf at 2.96 Å and 4 Ti at 3.00 Å [cuboctahedron]"}, "lowest_mixture_of_other_formulas": [{"formula": "Hf3Ti2Ga3", "space_group": "P6_3/mcm", "share_of_atoms": 0.667, "formation_energy_eV_per_atom": -0.56, "structure_is_from": "the Materials Project"}, {"formula": "Hf", "share_of_atoms": 0.208}, {"formula": "HfTi2", "space_group": "P6/mmm", "share_of_atoms": 0.125, "formation_energy_eV_per_atom": -0.017, "structure_is_from": "OQMD"}], "energy_above_that_mixture_meV_per_atom": 106}, "structure": {"cell": {"a": 4.246, "c": 4.122}, "sites": [["Hf", "2e", 0, 0.5, 0.5], ["Ti", "1a", 0, 0, 0], ["Ga", "1c", 0.5, 0.5, 0]], "relaxed_in": "r²SCAN", "before_relaxation": {"source": "a calculated one from the Alexandria database", "space_group": "P4/mmm", "cell": {"a": 4.264, "c": 4.142}, "sites": [["Hf", "2e", 0, 0.5, 0.5], ["Ti", "1a", 0, 0, 0], ["Ga", "1c", 0.5, 0.5, 0]]}}, "notes_on_the_results": {"notes": ["Only some starts reach its moments, and DFT often gives such a metal moments that the real one lacks, so this one's may not be real."]}, "run_times": {"relaxation_and_ground_state": ["The learned potential PET-MAD, first guess at the structure, which DFT may not use (4 atoms): 12 s on 4 vCPUs (Intel Xeon).", "r²SCAN single point, 11 runs: from 5 s (4 atoms, 432 k-points, light settings) to 21 s (8 atoms, 216 k-points, spin-polarised, light settings) on 4 vCPUs, summing to 2.4 min.", "r²SCAN single point (8 atoms, 1,408 k-points, spin-polarised): 25 s on 16 vCPUs (AMD EPYC).", "r²SCAN relaxation, 2 runs (4 atoms, 490 k-points): 10 s (2 steps) and 16 s (5 steps) on 4 vCPUs (Intel Xeon).", "r²SCAN relaxation, 2 runs (4 atoms, 5 steps): 14 s (2,816 k-points) and 15 s (2,662 k-points) on 16 vCPUs (AMD EPYC).", "r²SCAN single point with band energies (8 atoms, 1,408 k-points, bands at 282 k-points, spin-polarised): 34 s on 16 vCPUs (AMD EPYC).", "r²SCAN single point with density of states (8 atoms, 128 k-points, 1,024-point k-mesh for the density of states, spin-polarised): 15 s on 16 vCPUs (AMD EPYC).", "r²SCAN+SOC single point with density of states (8 atoms, 128 k-points, 1,024-point k-mesh for the density of states): 39 s on 16 vCPUs (AMD EPYC).", "Together these used 50 vCPU-minutes."]}}